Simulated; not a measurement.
{"material": "amorphous SiO₂/largely crystalline HfO₂ with an oxide layer of 75% Lu and 25% Zr", "family": "dipole layers between amorphous silica and largely crystalline hafnia", "design": {"dopant": "Lu", "codopant": "Zr", "share": 25}, "added_cations_1e14_per_cm2": {"Lu": 5.44, "Zr": 1.81}, "method": "Learned potentials made this structure. NEP89 quenched the two films, and PET-MAD relaxed them, and then, with every mass set to 25 u, melted the middle of the stack at 5000 K, held it at 3200 K for 4.5 ps, cooled it to 1400 K in 9 ps and then to 100 K, and relaxed it. r²SCAN at 500 eV (PAW, Γ point, dipole correction) then relaxed it for up to 12 steps, towards 0.12 eV/Å. Atoms tagged 0 stayed where the potentials put them, and those tagged 2 moved as one body. The undoped stacks' and crystalline oxides' values were calculated beforehand in the DFT code, with the same PAW files. A threshold shift is the vacuum step of a blank, which is the same stack with a layer of HfO₂, less this stack's.", "check_against_measurements": "This method missed its check: for six elements, differences between mean shifts were 0.32 V off, where 0.25 was allowed and predicting no change gives 0.44. That supports a large change's direction, and not its size. The other quantities are unchecked. No measured shift was compared for Lu. No measured shift was compared for Zr.", "limits": "There is no silicon channel, gate metal or fixed charge, and the layer was put at the interface by hand. The potentials have no explicit long-range electrostatics. PET-MAD's energies favour large dipoles more than r²SCAN's do, so it probably exaggerates differences between layers. The slab's free faces can set its gap. The melt's height is fixed by an assumed volume for each oxide, which the added thickness mostly repeats.", "note": "This is one small glass. Its step scatters from glass to glass by 0.6 to 1.2 V, depending on the layer, so only the mean of many is a prediction. A state's shares are as the DFT code divides it among the atoms, and another division would give other shares.", "zero_of_the_shifts": "The blank only adds HfO₂ to HfO₂, which should shift nothing, yet its vacuum step lies 0.26 ± 0.05 V from that of the stack with no layer, for an unknown cause. So the zero of these shifts is unsure by about that much, and those from the blank were mostly more negative than the measured ones. This layer's mean shift is negative from the blank and positive from the stack with no layer, so the calculation doesn't show which way it moves a threshold.", "threshold_shift_of_all_cells_V": {"mean": -0.255, "standard_error": 0.071, "cells": 127, "mean_from_the_stack_with_no_layer": 0.009}, "r2SCAN": {"vacuum_step_hafnia_less_silica_eV": -1.48, "slab_gap_eV": 3.582, "highest_filled_state_shares": {"O": 0.9, "Si": 0.02, "Hf": 0.0, "Lu": 0.06, "Zr": 0.02}, "lowest_empty_state_shares": {"O": 0.39, "Si": 0.0, "Hf": 0.6, "Lu": 0.0, "Zr": 0.0}, "threshold_shift_V": -0.142, "largest_force_left_eV_per_angstrom": 0.1, "dopants": {"Lu": {"effective_coordination_number": 5.4, "oxygen_bond_angstrom": 2.219, "share_of_its_oxygens_on_Si": 0.52, "share_of_its_oxygens_on_Hf": 0.44}, "Zr": {"effective_coordination_number": 4.53, "oxygen_bond_angstrom": 2.038, "share_of_its_oxygens_on_Si": 0.3, "share_of_its_oxygens_on_Hf": 0.5}}, "Si_O_Si_bridges": 40, "oxygens_on_one_Si": 15, "O_O_bonds": 0}, "structure_from_the_learned_potentials": {"cell_angstrom": [10.5, 10.5, 29.0], "elements": "O Si O Si O O O Si Si Si Si O O O O O O O Si O O O O O O O O Si Si O O O Si Si Si Si O O O O O Si O Si Si O O Si O O O Si Si Si O O Si O O O O O O O O O O Si Si O O Si O O O O Hf O Hf O Hf O O O O O O O Hf O O O O Hf O Hf Hf Hf Hf Hf O O O O O O O O Hf Hf O O O O O O O O Hf Hf O O Hf O Hf O O Hf O Hf O Hf O O Hf O Hf O Hf Hf O Hf O O Lu Lu O O O O O O Zr Lu O Zr Lu O Lu O O Lu O O O", "tags": "111000110111011110001100110111010010110011110001111000000001000001000001122112111111121221121221221122221211112111222112122222222112112122121122111111111111111111111", "positions_angstrom": [[7.183, 7.558, 13.784], [1.264, 3.144, 14.695], [6.18, 2.94, 9.259], [8.991, 2.382, 6.31], [5.299, 9.043, 7.21], [9.316, 6.219, 5.224], [3.039, 1.851, 10.675], [8.094, 1.138, 11.857], [4.609, 7.704, 7.792], [0.725, 5.343, 10.296], [6.448, 3.474, 12.929], [2.397, 9.026, 10.743], [9.418, 9.768, 7.572], [8.372, 9.536, 15.887], [7.036, 5.455, 9.641], [1.396, 6.812, 10.049], [4.429, 4.977, 9.514], [3.86, 3.095, 8.098], [1.38, 1.75, 6.669], [6.755, 5.609, 5.217], [0.807, 4.703, 14.864], [4.489, 7.947, 9.374], [10.026, 8.776, 5.223], [5.055, 3.831, 5.958], [5.9, 4.181, 11.567], [8.005, 1.367, 10.259], [8.08, 2.36, 7.664], [4.021, 8.65, 10.799], [7.032, 6.172, 14.683], [4.493, 7.645, 11.958], [10.437, 7.407, 7.422], [7.798, 2.556, 12.595], [5.292, 5.45, 5.89], [2.692, 6.386, 6.241], [2.969, 1.341, 9.226], [8.342, 5.941, 8.85], [4.728, 10.043, 11.302], [9.72, 5.435, 9.582], [0.071, 2.704, 6.583], [8.96, 0.892, 5.606], [1.807, 4.309, 9.554], [0.192, 1.061, 13.198], [0.639, 5.124, 11.857], [0.986, 8.229, 10.721], [9.948, 10.167, 6.074], [8.339, 5.241, 7.409], [8.464, 3.611, 5.391], [7.241, 1.75, 8.909], [7.382, 10.318, 12.523], [0.209, 8.144, 12.152], [9.684, 0.685, 11.987], [4.161, 2.634, 6.576], [5.199, 0.071, 7.724], [8.218, 5.172, 5.79], [0.951, 0.298, 6.071], [2.693, 2.35, 5.904], [10.4, 7.28, 5.791], [2.547, 5.174, 7.334], [3.906, 0.121, 8.703], [10.385, 8.888, 9.72], [8.208, 7.57, 8.691], [5.4, 6.366, 7.257], [3.919, 6.022, 5.207], [6.625, 0.3, 8.432], [1.715, 1.569, 8.233], [2.706, 2.704, 14.264], [4.995, 1.237, 6.598], [9.597, 8.398, 8.422], [3.162, 4.442, 8.662], [3.12, 7.67, 7.135], [1.366, 6.71, 5.39], [5.886, 4.385, 9.994], [8.288, 2.622, 16.392], [1.836, 9.676, 23.789], [1.837, 6.178, 23.793], [2.531, 7.516, 14.094], [4.045, 4.361, 19.626], [1.834, 2.676, 23.789], [4.04, 0.956, 19.625], [10.359, 6.228, 19.959], [6.566, 9.609, 18.534], [2.309, 7.781, 18.241], [5.377, 2.675, 20.087], [5.438, 6.178, 19.995], [7.978, 0.614, 18.017], [4.241, 4.429, 21.779], [0.209, 2.616, 13.533], [9.49, 4.434, 21.778], [2.986, 7.927, 23.364], [2.934, 9.677, 19.786], [5.411, 9.669, 20.16], [9.494, 7.926, 21.78], [2.861, 6.072, 19.98], [2.983, 0.927, 23.362], [6.761, 0.929, 21.976], [1.381, 5.988, 18.457], [0.4, 9.676, 22.259], [5.651, 6.178, 22.264], [3.894, 7.86, 19.67], [9.324, 8.133, 19.668], [9.487, 0.933, 21.777], [1.516, 4.429, 21.975], [9.527, 9.68, 23.727], [9.525, 2.681, 23.729], [5.297, 4.375, 18.013], [9.528, 6.178, 23.735], [4.048, 10.111, 14.088], [0.159, 9.708, 20.138], [1.523, 9.724, 18.228], [9.221, 4.242, 19.716], [6.765, 4.43, 21.973], [2.525, 4.378, 18.052], [0.023, 0.939, 18.085], [0.094, 6.327, 16.979], [4.237, 0.928, 21.779], [7.088, 6.178, 23.792], [4.278, 9.679, 23.737], [8.109, 2.584, 19.76], [9.299, 7.777, 16.361], [8.232, 0.929, 23.361], [10.201, 8.699, 17.964], [4.278, 6.176, 23.732], [8.237, 7.927, 23.363], [1.52, 7.928, 21.973], [2.983, 4.426, 23.363], [7.084, 2.68, 23.79], [6.768, 7.927, 21.975], [5.647, 2.679, 22.263], [7.086, 9.677, 23.79], [9.234, 0.87, 19.694], [7.898, 4.905, 18.362], [5.648, 9.677, 22.264], [7.845, 7.68, 18.238], [1.629, 9.72, 16.267], [0.398, 2.679, 22.26], [0.008, 4.156, 18.225], [8.235, 4.429, 23.363], [1.512, 0.928, 21.972], [1.456, 2.607, 18.38], [0.4, 6.179, 22.263], [8.044, 9.65, 20.013], [6.286, 6.171, 17.966], [4.243, 7.934, 21.782], [4.274, 2.678, 23.732], [0.916, 6.39, 13.525], [9.643, 4.401, 16.267], [6.06, 6.343, 15.975], [1.618, 0.335, 13.034], [2.854, 2.68, 19.896], [2.632, 0.993, 18.079], [0.152, 2.583, 20.121], [10.286, 7.911, 14.665], [2.235, 9.354, 14.448], [9.009, 9.051, 13.408], [0.643, 2.538, 16.147], [9.287, 0.903, 16.354], [5.564, 9.046, 13.04], [5.364, 2.434, 13.41], [3.655, 1.433, 12.806], [6.832, 4.751, 13.9], [8.479, 6.033, 15.479], [6.685, 2.637, 18.146], [5.434, 0.785, 18.129], [9.952, 0.294, 14.441], [5.236, 8.036, 18.121]]}, "structure_after_r2SCAN": {"cell_angstrom": [10.5, 10.5, 29.0], "elements": "O Si O Si O O O Si Si Si Si O O O O O O O Si O O O O O O O O Si Si O O O Si Si Si Si O O O O O Si O Si Si O O Si O O O Si Si Si O O Si O O O O O O O O O O Si Si O O Si O O O O Hf O Hf O Hf O O O O O O O Hf O O O O Hf O Hf Hf Hf Hf Hf O O O O O O O O Hf Hf O O O O O O O O Hf Hf O O Hf O Hf O O Hf O Hf O Hf O O Hf O Hf O Hf Hf O Hf O O Lu Lu O O O O O O Zr Lu O Zr Lu O Lu O O Lu O O O", "tags": "111000110111011110001100110111010010110011110001111000000001000001000001122112111111121221121221221122221211112111222112122222222112112122121122111111111111111111111", "positions_angstrom": [[7.372, 7.268, 13.795], [1.544, 2.818, 14.674], [6.209, 2.882, 9.288], [8.991, 2.382, 6.31], [5.299, 9.043, 7.21], [9.316, 6.219, 5.224], [3.081, 1.798, 10.682], [8.315, 0.956, 11.766], [4.609, 7.704, 7.792], [0.715, 5.252, 10.259], [6.626, 3.246, 12.848], [2.48, 8.912, 10.731], [9.418, 9.768, 7.572], [8.679, 9.154, 15.797], [7.044, 5.424, 9.647], [1.463, 6.691, 10.065], [4.438, 4.918, 9.554], [3.86, 3.095, 8.098], [1.38, 1.75, 6.669], [6.755, 5.609, 5.217], [1.088, 4.378, 14.876], [4.541, 7.904, 9.367], [10.026, 8.776, 5.223], [5.055, 3.831, 5.958], [5.992, 4.063, 11.58], [8.124, 1.24, 10.185], [8.08, 2.36, 7.664], [4.099, 8.565, 10.799], [7.246, 5.86, 14.668], [4.628, 7.526, 11.904], [10.437, 7.407, 7.422], [7.991, 2.38, 12.487], [5.292, 5.45, 5.89], [2.692, 6.386, 6.241], [2.98, 1.351, 9.213], [8.342, 5.941, 8.85], [4.819, 9.948, 11.318], [9.726, 5.441, 9.56], [0.071, 2.704, 6.583], [8.96, 0.892, 5.606], [1.798, 4.23, 9.512], [0.409, 0.812, 13.089], [0.581, 4.938, 11.802], [1.064, 8.122, 10.707], [9.948, 10.167, 6.074], [8.339, 5.241, 7.409], [8.464, 3.611, 5.391], [7.282, 1.714, 8.912], [7.641, 10.106, 12.437], [0.354, 7.988, 12.159], [9.92, 0.594, 11.837], [4.161, 2.634, 6.576], [5.199, 0.071, 7.724], [8.218, 5.172, 5.79], [0.951, 0.298, 6.071], [2.693, 2.35, 5.904], [10.4, 7.28, 5.791], [2.547, 5.174, 7.334], [3.906, 0.121, 8.703], [10.447, 8.79, 9.72], [8.208, 7.57, 8.691], [5.4, 6.366, 7.257], [3.919, 6.022, 5.207], [6.625, 0.3, 8.432], [1.715, 1.569, 8.233], [2.997, 2.414, 14.263], [4.995, 1.237, 6.598], [9.597, 8.398, 8.422], [3.162, 4.442, 8.662], [3.12, 7.67, 7.135], [1.366, 6.71, 5.39], [5.914, 4.331, 10.013], [8.611, 2.198, 16.386], [2.167, 9.196, 23.725], [2.168, 5.698, 23.73], [2.746, 7.224, 13.986], [4.382, 3.896, 19.557], [2.166, 2.196, 23.726], [4.368, 0.486, 19.562], [10.713, 5.765, 19.914], [6.906, 9.138, 18.496], [2.615, 7.338, 18.168], [5.712, 2.202, 20.026], [5.773, 5.702, 19.937], [8.323, 0.132, 17.959], [4.572, 3.948, 21.716], [0.487, 2.35, 13.497], [9.822, 3.954, 21.715], [3.318, 7.447, 23.301], [3.259, 9.218, 19.724], [5.738, 9.197, 20.11], [9.826, 7.446, 21.716], [3.188, 5.608, 19.904], [3.314, 0.446, 23.298], [7.093, 0.449, 21.913], [1.716, 5.526, 18.381], [0.732, 9.196, 22.196], [5.983, 5.698, 22.2], [4.208, 7.409, 19.608], [9.664, 7.67, 19.605], [9.819, 0.453, 21.713], [1.847, 3.948, 21.911], [9.858, 9.2, 23.664], [9.856, 2.201, 23.666], [5.651, 3.912, 17.957], [9.86, 5.698, 23.672], [4.26, 9.835, 14.065], [0.504, 9.232, 20.079], [1.838, 9.275, 18.154], [9.569, 3.776, 19.652], [7.097, 3.949, 21.91], [2.874, 3.921, 17.977], [0.363, 0.517, 18.032], [0.346, 5.939, 16.984], [4.568, 0.448, 21.716], [7.419, 5.698, 23.729], [4.609, 9.199, 23.674], [8.456, 2.121, 19.666], [9.574, 7.388, 16.333], [8.564, 0.448, 23.298], [10.474, 8.331, 17.906], [4.609, 5.696, 23.669], [8.568, 7.447, 23.3], [1.852, 7.447, 21.91], [3.315, 3.946, 23.3], [7.416, 2.2, 23.727], [7.099, 7.446, 21.912], [5.979, 2.199, 22.2], [7.418, 9.197, 23.726], [9.571, 0.401, 19.63], [8.266, 4.488, 18.298], [5.98, 9.197, 22.201], [8.162, 7.24, 18.181], [1.814, 9.351, 16.184], [0.729, 2.198, 22.197], [0.359, 3.712, 18.166], [8.566, 3.948, 23.299], [1.843, 0.447, 21.909], [1.797, 2.158, 18.307], [0.731, 5.699, 22.2], [8.381, 9.178, 19.971], [6.613, 5.716, 17.916], [4.574, 7.454, 21.719], [4.606, 2.198, 23.668], [1.118, 6.064, 13.501], [9.89, 4.027, 16.253], [6.267, 5.985, 15.954], [1.831, 0.068, 12.966], [3.188, 2.219, 19.828], [2.963, 0.53, 18.014], [0.49, 2.123, 20.062], [10.501, 7.535, 14.618], [2.453, 9.055, 14.353], [9.168, 8.737, 13.449], [0.93, 2.14, 16.089], [9.631, 0.499, 16.301], [5.784, 8.84, 12.986], [5.59, 2.148, 13.302], [3.855, 1.172, 12.712], [7.042, 4.468, 13.863], [8.695, 5.675, 15.461], [7.01, 2.15, 18.071], [5.768, 0.307, 18.082], [10.147, 0.024, 14.311], [5.558, 7.576, 18.092]]}, "run_times": ["melt and quench of 2 cells with the learned potential PET-MAD, 64 runs (165 atoms): 2,137 to 4,841 s each on 4 vCPUs (AMD EPYC, Intel Xeon).", "r²SCAN relaxation, 127 runs (165 atoms): 140 to 736 s each on 16 vCPUs (AMD EPYC, Intel Xeon).", "HSE06 single point, 4 runs (165 atoms): 404 to 910 s each on 16 vCPUs (AMD EPYC, Intel Xeon)."]}